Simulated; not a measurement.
{"formula": "ScZr14Ti", "space_group": "Amm2", "property": "plasma frequency and Fermi velocity", "method": {"name": "r²SCAN", "program": "The DFT code and BoltzTraP2 26.3.1", "known_error": "In our tests on 28 metals, its plasma frequencies missed the measured ones by 13% in the median and were mostly too high, most of all in the magnets Fe and FeSn, at 1.7 and 2.6 times the measured."}, "notes": ["BoltzTraP2 interpolated the bands from 1748 irreducible k-points. The sums over the Fermi surface are at 300 K, without spin–orbit coupling. The plasma frequency is Drude's, unscreened. All electrons are taken to have one mean free path λ, which isn't calculated. Correlations that make electrons heavier are left out.", "These are the figures of the magnetic order that is given, and can change much with that order.", "The remaining notes are on the crystal's structure and ground state.", "r²SCAN can give a metal moments that are too large, or that the real one lacks, and can choose the wrong order."], "structure": {"cell": {"a": 9.804, "b": 7.678, "c": 9.811}, "sites": [["Sc", "2a", 0, 0, 0], ["Zr", "2b", 0.5, 0, 0.0147], ["Zr", "2b", 0.5, 0, 0.5739], ["Zr", "4c", 0.2343, 0, 0.2304], ["Zr", "4c", 0.2658, 0, 0.7835], ["Zr", "4d", 0, 0.2122, 0.7234], ["Zr", "4e", 0.5, 0.2081, 0.2903], ["Zr", "8f", 0.2451, 0.2121, 0.5073], ["Ti", "2a", 0, 0, 0.4409]], "relaxed_in": "r²SCAN", "starting_structure": "a calculated one from the Alexandria database"}, "values": {"plasma_frequency_eV": 2.03, "rms_fermi_velocity_1e5_m_per_s": 1.74, "resistivity_times_mean_free_path_1e-16_ohm_m2": 22.9, "lowest_plasma_frequency_eV": 1.77, "highest_plasma_frequency_eV": 2.29, "resistivity_times_mean_free_path_along_best_axis_1e-16_ohm_m2": 17.2, "resistivity_times_mean_free_path_along_worst_axis_1e-16_ohm_m2": 32.9, "spin_polarisation_of_current_percent": -5}, "ground_state": {"method": "r²SCAN", "program": "dft", "energy_above_hull_meV_per_atom": 76, "magnetic_order": "ferromagnetic"}, "notes_on_the_results": {"notes": ["The plasma frequency is 2.29 eV along b, 1.99 along c and 1.77 along a, with a root mean square of 2.03.", "The resistivity times λ is 17.2 × 10⁻¹⁶ Ω m² along b, 23.5 along c and 32.9 along a, with a harmonic mean of 22.9.", "The mean plasma frequency is 1.39 eV for the majority spin and 1.47 eV for the minority spin, which add in squares. In these sums the two spins have 0.61 and 0.59 states per eV and atom, with root-mean-square velocities of 1.68 and 1.80 × 10⁵ m/s. With one relaxation time, the current's spin polarisation is 5%, in favour of the minority spin."]}, "run_times": {"this_property": ["r²SCAN single point with band energies, 13 runs (16 atoms, 240 k-points, spin-polarised): from 45 s (bands at 42 k-points) to 5.4 min (bands at 362 k-points) on 16 vCPUs, summing to 40 min.", "BoltzTraP2, band interpolation and Boltzmann transport, 5 runs (16 atoms): from 5 s (31 bands, 42 irreducible k-points) to 25 s (32 bands, 1,748 irreducible k-points) on 4 vCPUs, summing to 53 s.", "Together these used 11 vCPU-hours."]}}